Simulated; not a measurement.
{"formula": "Te2SeO7", "space_group": "Pmn2_1", "property": "point defect", "of": {"defect": "N on O's site", "site": ["O", "4b", 0.1588, 0.431, 0.2363]}, "method": {"name": "r²SCAN+rVV10 supercell at one k-point, searched from several starting structures in PBEsol, corrected for its size, and set against HSE06's band edges", "program": "VASP 6.6.1, with our DFT code for the band edges and the permittivity, and pydefect 0.10.1 for the correction", "known_error": "Twenty-four acceptors' levels were 0.26 eV from measured ones on average, and mostly too deep; formation energies were 0.5 eV off for Schottky and Frenkel pairs, nearly all in halides, and a like calculation of neutral oxygen vacancies was 0.8 eV off."}, "notes": ["The remaining notes are on the crystal's structure and ground state.", "The gap in r²SCAN+rVV10 is typically 20 to 30% too narrow, by our tests."], "caution": "Some of these results are doubtful; see the notes after them.", "structure": {"cell": {"a": 8.577, "b": 7.371, "c": 4.768}, "sites": [["Te", "4b", 0.2062, 0.1709, 0], ["Se", "2a", 0, 0.4595, 0.4315], ["O", "2a", 0, 0.103, 0.1293], ["O", "2a", 0, 0.3027, 0.6792], ["O", "2a", 0, 0.6649, 0.5561], ["O", "4b", 0.1588, 0.431, 0.2363], ["O", "4b", 0.2147, 0.9165, 0.8469]], "relaxed_in": "r²SCAN+rVV10", "starting_structure": "a calculated one from the Open Quantum Materials Database"}, "values": {"host_band_gap_eV": 4.55, "stable_charges": null, "transition_levels": [{"charges": "+3/+2", "above_valence_band_eV": 0.9, "below_conduction_band_eV": 3.65}, {"charges": "+2/+1", "above_valence_band_eV": null, "below_conduction_band_eV": null}, {"charges": "+1/-1", "above_valence_band_eV": null, "below_conduction_band_eV": null}], "formation_energy_with_fermi_level_at_valence_band_top_eV": {"+3": 0.17, "+2": 1.06, "+1": null, "-1": 5.83}, "formation_energy_with_fermi_level_in_mid_gap_eV": 3.55, "growth_for_these_energies": {"chemical_potentials_from_elements_at_0_K_eV": {"N": -1.03, "O": -0.66}, "in_equilibrium_with": ["the phases into which the crystal would decompose, in its place", "N₂ gas at 1000 K and 1 bar", "solid TeO₃ from the Materials Project", "solid Te₄O₉ from the Materials Project"]}, "unpaired_electrons": {"+3": 0, "+2": 1, "+1": 0, "-1": 0}}, "ground_state": {"method": "r²SCAN+rVV10", "program": "our DFT code", "energy_above_hull_meV_per_atom": 37, "magnetic_order": "none"}, "notes_on_the_results": {"notes": ["Charges from +3 to −1 were calculated, in a supercell of 80 atoms whose images lie 11.3 Å apart. There, at one mean-value k-point, away from Γ, VASP relaxed 19 defect structures with PBEsol, and then, with r²SCAN+rVV10, the best at each charge that the defect held. A relaxation stops, often at its first step in the second functional, once it is predicted to gain under 4 meV more in the first or 8 meV in the second, and that gain is counted. One that runs out of steps may have up to 50 meV left. The size correction (after Kumagai and Oba) uses a static permittivity of 12.2 to 15.3 by axis. Of three sites it is on the one that is lowest at a charge of −1, by 0.24 and 0.31 eV in PBEsol. Its other charges were started only there, and on another site its levels may differ. Of the five sites that O has, only three were calculated.", "Aligned by the mean electrostatic potential, HSE06's valence-band top lies 0.55 eV below r²SCAN+rVV10's, and its conduction-band bottom 0.40 eV above r²SCAN+rVV10's, whose gap is 3.60 eV with the supercell's settings. These values leave out spin–orbit coupling, which narrows the ground state's gap by 0.04 eV. Unless it is said below, a deep level stays put while those edges move, so its depth changes by that edge's shift.", "At a charge of −1, it has 1 Se at 1.69 Å and 1 Te at 2.02 Å, where O had 1 Se at 1.66 Å. At a charge of +2, with one unpaired electron and 85% of the atoms' spin on one Se and two O, it has 1 O at 1.14 Å, where O had 1 Se at 1.66 Å (of which 1 Se is now 3.14 Å away), and lies 2.5 Å off the site, and one O atom has moved 2.3 Å off its site. At a charge of +3, it has 1 O at 1.13 Å, where O had 1 Se at 1.66 Å (of which 1 Se is now 3.19 Å away), and lies 2.5 Å off the site, and one O atom has moved 2.3 Å off its site.", "At a charge of +1 it or the atoms near it can rearrange, but the best such structure that was found misses being stable by 0.62 eV where it comes nearest: it has 1 Se at 1.74 Å and 1 Te at 1.95 Å, where O had 1 Se at 1.66 Å, and one O atom has moved 1.0 Å off its site.", "By these energies the crystal can't form from O₂ at 1000 K and 1 bar (−1.10 eV for O), so, of the growths that its competing phases allow, the one that needs the least of that gas is taken, whether or not it is the best. These energies put the crystal 37 meV per atom above its competing phases of other formulas, so it is taken as level with them, which narrows the chemical potentials' range or fixes them.", "The following capture's numbers are only for information, and aren't settled, since one of its two states is never stable. At a charge of 0 the defect can capture an electron from the conduction-band bottom, which frees 3.23 eV. The atoms then move, by 3.8 amu^½ Å in mass-weighted distance, and give 1.16 eV to phonons, so the emission peaks at 2.07 eV. Of that relaxation, 0.35 eV is the correction for the cell's size, mostly for the ions' polarisation beyond it. The motion and its forces are only those within the cell. By the forces that set off that motion, the phonons' mean energy is 57 meV, and so the Huang–Rhys factor is 20. That makes the band 0.61 eV wide at half its height in the cold, and 0.68 eV at 300 K. The two states' parabolas cross 0.93 eV up, which is the classical barrier to capture without light. Any error in HSE06's gap passes into these energies. This capture is at the level (0/−1), 1.32 eV above the valence-band top and 3.23 eV below the conduction-band bottom. That isn't among the levels above, since the state at a charge of 0 misses being stable by 0.27 eV where it comes nearest. In that state the hole traps itself. 69% of its orbital is on one N, with 6% on one O nearby. The N's bond to Se, of 1.69 Å, lengthens by 0.07 Å, and its bond to Te, of 2.02 Å, lengthens by 0.20 Å. Another bond of 2.28 Å, between one O and one Te, shortens by 0.19 Å.", "The closed shell at a charge of +1 came out unstable beside a stable open one, from whose structure it wasn't started. So a lower form or spin of it may have been missed, and its energy and levels aren't settled.", "These numbers aren't settled, and are only for information. The charges that came out stable are +3, +2 and −1. With the Fermi level at the valence-band top, the formation energy came out at 3.27 eV at a charge of +1. Counted from the valence-band top, the runs put the level (+2/−1) at 1.59 eV.", "With the Fermi level at the valence-band top, the formation energy is 4.51 eV at a charge of 0. By these runs that charge is never stable.", "At a charge of +2 and +3 it has moved so far that it is really an interstitial beside a vacancy. Only the nearest neighbours are listed, so longer bonds may be left out. HSE06 often makes so wide a gap too narrow, by a few tenths of an eV or, in the widest, by over 2 eV, so levels may lie further from one edge or both than is given, and one just inside the true gap may be missed. The edges' error also passes into the formation energies of charged states, and of those with a shallow or localised carrier."]}, "run_times": {"this_property": ["Our DFT code, r²SCAN single point, 2 runs (20 atoms): 11 s (45 k-points) and 34 s (144 k-points) on 4 vCPUs (Intel Xeon).", "Our DFT code, r²SCAN single point with band energies, 2 runs (20 atoms, 45 k-points): 14 s (bands at 47 k-points) and 17 s (bands at 64 k-points) on 16 vCPUs (AMD EPYC).", "Our DFT code, r²SCAN single point with band energies, 2 runs (20 atoms): 16 s (72 k-points, bands at 4 k-points) and 23 s (45 k-points, bands at 10 k-points) on 4 vCPUs (AMD EPYC).", "Our DFT code, HSE06 single point with band energies (20 atoms, 24 k-points, bands at 4 k-points): 1.8 min on 16 vCPUs (AMD EPYC).", "Our DFT code, r²SCAN DFPT Γ-point phonons, permittivity and Born charges with their ground state (20 atoms, 45 k-points, further k-points of its own for the field's response): 56 s on 16 vCPUs (AMD EPYC).", "pydefect, finite-size charge corrections, 27 runs: 1 to 3 s each on 4 vCPUs (AMD EPYC), summing to 65 s.", "Its runs, timed or not, include those on the perfect crystal, and any on an element, but not those behind its hull of competing phases."]}}